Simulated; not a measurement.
{"series": "MoO(OH)I2*, on the clean faces of conductors", "what_changes": "the face", "about": "These values are gathered from the members' own records, and the series may have further members that aren't given here. A pair of members is compared in the methods that have both. The methods disagree on it if two put it in opposite orders, each by more than any stated margin, and it's otherwise too close to tell if one is within that margin. Signs are counted likewise. A percentage is null where the mean size is within the margin. Agreement between methods doesn't show that they're right.", "quantities": [{"quantity": "the energy of Mo(solid) + 2 HI(g) + 2 H2O(g) → MoO(OH)I2* + 2.5 H2(g), in eV", "methods_and_checks": ["Plane-wave PAW DFT. rev-vdW-DF2 made the structures and vibrations, from starts that learned potentials proposed, and r²SCAN+rVV10, optB88-vdW and RPBE are single points on those structures. optB88-vdW is close kin to rev-vdW-DF2, so their agreement shows little, and RPBE has no dispersion, so it binds large fragments too weakly. A star marks what is adsorbed. Each fragment is alone in its cell on a clean face, where a film that grows is crowded and rough. Energies are electronic, with no zero-point energy unless they say so. Against 9 binding energies of H, O and small molecules on Ru, Rh and Ir, derived from measurements, the mean absolute error was 0.33 eV (29% of the mean size) in rev-vdW-DF2, 0.49 (43%) in r²SCAN+rVV10, 0.33 (29%) in optB88-vdW and 0.29 (25%) in RPBE. In rev-vdW-DF2, all of them were too strong. RPBE's error is mostly that of NH₃ and two alkanes, which it binds too weakly or not at all. In rev-vdW-DF2, 7 differences between them of over 0.2 eV (0.61 on average) were 25% off, and 100% had the right sign. So rev-vdW-DF2 missed our pass mark (0.2 eV and 25%, with differences under 50% off and 85% right in sign). Trends between faces are barely tested. No measured case had a halogen, a precursor or a large ligand, or was on Mo or a compound. In all 26 whole reactions that were checked against tabulated enthalpies (of metal halides, carbonyls and RuO₄), all four methods put the way from the gaseous precursor to the film too far uphill, by a mean 1.6 to 1.9 eV a molecule (47% to 57% of the mean size). Their spread doesn't show this error, and how it's shared among the steps is unknown."], "members": [{"member": "Mo(110)", "rev-vdW-DF2": -6.49, "r²SCAN+rVV10": -7.03, "optB88-vdW": -6.7, "RPBE": -4.36}, {"member": "Mo(111)", "rev-vdW-DF2": -7.78, "r²SCAN+rVV10": -8.46, "optB88-vdW": -7.93, "RPBE": -5.9}, {"member": "Mo(321)", "note": "It is 0.19 eV higher in rev-vdW-DF2 in the lowest pose found with no bond past the usual limit. In DFT 2 of its 6 starts didn't stay whole, and the lowest of those became MoO(OH)I* + I*, so this minimum may be a high and short-lived one, whose energy is no guide to how strongly the face binds it.", "rev-vdW-DF2": -7.67, "r²SCAN+rVV10": -8.3, "optB88-vdW": -7.84, "RPBE": -5.76}], "agreement": {"margin": 0.05, "all methods but RPBE": {"on_each_member's_sign": {"agree": 3, "disagree": 0}, "on_each_pair's_order": {"agree": 3, "disagree": 0}}, "all methods": {"on_each_member's_sign": {"agree": 3, "disagree": 0}, "on_each_pair's_order": {"agree": 3, "disagree": 0}}, "r²SCAN+rVV10 against rev-vdW-DF2": {"on_each_member's_sign": {"agree": 3, "disagree": 0}, "on_each_pair's_order": {"agree": 3, "disagree": 0}, "mean_difference": -0.617, "mean_absolute_difference_as_percent_of_the_mean_size": 8.4, "mean_absolute_difference_in_changes_between_members_as_percent_of_their_mean_size": 10.9}, "optB88-vdW against rev-vdW-DF2": {"on_each_member's_sign": {"agree": 3, "disagree": 0}, "on_each_pair's_order": {"agree": 3, "disagree": 0}, "mean_difference": -0.177, "mean_absolute_difference_as_percent_of_the_mean_size": 2.4, "mean_absolute_difference_in_changes_between_members_as_percent_of_their_mean_size": 4.7}, "RPBE against rev-vdW-DF2": {"on_each_member's_sign": {"agree": 3, "disagree": 0}, "on_each_pair's_order": {"agree": 3, "disagree": 0}, "mean_difference": 1.97, "mean_absolute_difference_as_percent_of_the_mean_size": 27.0, "mean_absolute_difference_in_changes_between_members_as_percent_of_their_mean_size": 19.4}}}]}